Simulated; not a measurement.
{"material": "amorphous Ti₆₁Zn₃₉ oxide", "family": "optical oxide films and glasses", "design": {"base": "Ti", "second": "Zn", "second_percent": 39, "third": null, "third_percent": 0, "fourth": null, "fourth_percent": 0}, "nominal_atomic_percent": {"O": 61.69, "Ti": 23.37, "Zn": 14.94}, "method": "One cell of this glass, which learned potentials quenched from the melt and DFT then relaxed. One cell's values scatter about the glass's. Springs kept the hot anions from pairing. So fast a quench leaves more disorder than a real glass has, and the composition may really crystallise or unmix. VASP then calculated the cells in r²SCAN+rVV10 at one k-point, without spin. A cell counts as relaxed if no force is over 0.15 eV/Å. A learned potential proposes how the ions follow a strain or a field, and directions in which it slides are pinned. That can leave one cell's modulus a fifth too high. The moduli are Voigt's averages, an upper bound. Neighbours are counted within 1.32 times the cation's usual distance to its three nearest anions, and their means are over the cations. The mean bond length averages each kind of bond's median. The formation energy is from the elements' crystals and molecules, whose runs had their own cutoff and k-meshes, with no correction. The electrons' responses are plain r²SCAN's. The spectrum is of independent electrons on a finer mesh, with the empty bands raised by HSE06's shift. Tauc's line is fitted where α is 30,000 to 200,000 per cm, and no gap is given where it ends well below the cells' lowest transitions. The index is at 633 nm, from ε∞ in a finite field, with that spectrum's dispersion.", "check_against_measurements": {"summary": "Against measurements on dense films and bulk glasses of oxides and oxynitrides, this method's mean error, and its root-mean-square error in a change, were: density 1% low and 5% (45 cases); Young's modulus 18% low and 21% (29 cases); index 1% high and 3% (34 cases); dielectric constant κ 3% low and 37% (76 cases); Tauc gap 13% low and 23% (31 cases, and 1 with no value). Over amorphous materials of all sorts, they were 1% high and 2% for 50 bond lengths, and 1% high and 13% for 53 coordination numbers. No formation energy or thermal conductivity was compared.", "properties": {"density": {"bar": "met", "least_change_taken_as_resolved": "12%"}, "Young's modulus": {"bar": "missed, with an error in a change of 21% (23% among films), against a bar of 11% and 64% for predicting no change", "least_change_taken_as_resolved": "26%"}, "refractive index": {"bar": "missed, with an error in a change of 4.1% among films, against a bar of 3.5% and 19% for predicting no change", "least_change_taken_as_resolved": "7%"}, "dielectric constant κ": {"bar": "missed, with an error in a change of 37% (45% among films), against a bar of 15% and 90% for predicting no change", "least_change_taken_as_resolved": "57%"}, "Tauc gap": {"bar": "missed, with an error in a change of 23%, against a bar of 9% and 39% for predicting no change", "least_change_taken_as_resolved": "26%"}, "mean bond length": {"bar": "missed, with an error in a change of 2.7% among films, against a bar of 2% and 22% for predicting no change", "least_change_taken_as_resolved": "4%"}, "mean coordination number": {"bar": "missed, with an error in a change of 13% (15% among films), against a bar of 10% and 69% for predicting no change", "least_change_taken_as_resolved": "17%"}}}, "atoms_in_the_cell": {"O": 63, "Ti": 24, "Zn": 15}, "density_g_per_cm3": 4.529, "youngs_modulus_gpa": 103.399, "mean_coordination": 5.179, "mean_bond_length_angstrom": 1.954, "formation_energy_ev_per_atom": -2.798, "bulk_modulus_gpa": 83.474, "shear_modulus_gpa": 39.967, "failures": [], "structure_from_the_learned_potential": {"cubic_cell_side_angstrom": 10.531, "positions_angstrom": {"O": [[0.176, 10.48, 0.397], [4.607, 7.988, 10.125], [4.167, 3.288, 10.422], [8.903, 3.622, 7.062], [2.531, 4.111, 4.38], [4.384, 8.34, 2.412], [6.505, 4.908, 6.875], [1.963, 6.897, 4.674], [3.263, 4.377, 7.04], [6.633, 7.712, 5.962], [4.58, 5.975, 4.611], [1.826, 5.444, 2.274], [1.891, 6.913, 7.713], [10.249, 3.752, 3.86], [5.156, 3.288, 4.078], [7.342, 10.078, 3.507], [0.595, 1.541, 2.414], [8.86, 6.232, 6.562], [0.644, 7.599, 9.94], [0.79, 4.812, 5.923], [6.335, 2.803, 1.13], [7.879, 7.628, 2.717], [2.368, 1.802, 8.947], [1.767, 8.355, 1.737], [8.912, 9.053, 5.63], [9.591, 2.627, 9.558], [6.472, 10.516, 5.843], [7.569, 1.018, 9.351], [2.328, 9.449, 9.126], [2.663, 6.096, 10.448], [4.977, 10.1, 7.837], [5.011, 5.386, 9.264], [4.916, 0.939, 2.629], [5.552, 2.154, 7.676], [7.645, 5.088, 3.931], [4.285, 9.157, 4.971], [2.677, 1.672, 5.397], [1.896, 10.101, 3.792], [10.515, 0.34, 8.459], [10.041, 6.389, 3.543], [6.937, 5.802, 1.095], [9.841, 5.289, 8.995], [7.355, 9.318, 8.167], [9.827, 8.179, 8.097], [9.834, 6.05, 0.909], [0.685, 2.208, 6.703], [4.555, 5.142, 1.7], [7.762, 6.775, 8.765], [6.494, 9.22, 1.024], [8.029, 2.098, 4.099], [3.156, 2.955, 2.169], [4.345, 7.433, 7.343], [10.072, 0.778, 4.685], [1.36, 9.533, 6.46], [2.668, 0.39, 0.933], [7.301, 3.987, 9.587], [4.976, 0.587, 10.241], [1.237, 3.837, 0.177], [8.771, 8.644, 0.163], [9.039, 3.475, 1.428], [8.338, 0.937, 1.431], [8.405, 1.094, 6.814], [9.885, 9.391, 2.662]], "Ti": [[10.083, 4.173, 10.508], [8.241, 0.261, 5.018], [2.913, 4.256, 0.91], [9.323, 7.161, 9.825], [6.644, 0.703, 7.564], [1.255, 0.391, 5.301], [1.032, 5.445, 4.035], [5.231, 8.884, 6.415], [0.849, 10.253, 2.051], [4.141, 4.614, 3.511], [4.209, 1.565, 0.945], [7.925, 5.022, 7.967], [3.847, 6.756, 9.047], [5.892, 4.476, 0.255], [1.154, 8.555, 8.015], [9.655, 2.345, 2.958], [7.923, 2.206, 0.138], [8.378, 5.962, 2.487], [8.072, 9.587, 1.792], [9.765, 2.007, 7.709], [2.054, 3.449, 6.08], [8.184, 7.929, 7.015], [1.491, 0.458, 9.685], [1.255, 6.817, 0.948]], "Zn": [[3.21, 6.331, 6.107], [6.413, 5.921, 5.198], [2.891, 8.31, 3.73], [5.962, 9.413, 9.657], [8.989, 10.024, 9.304], [3.624, 1.81, 3.804], [6.443, 2.244, 3.059], [5.022, 3.993, 7.703], [8.713, 3.939, 5.159], [9.513, 8.131, 4.091], [4.037, 1.164, 8.465], [5.728, 7.336, 1.447], [0.191, 5.88, 7.352], [5.431, 9.679, 3.36], [3.469, 9.092, 0.819]]}}, "structure_relaxed_by_dft": {"cubic_cell_side_angstrom": 10.478, "positions_angstrom": {"O": [[0.162, 10.42, 0.361], [4.563, 7.944, 10.079], [4.138, 3.261, 10.346], [8.867, 3.581, 7.048], [2.514, 4.068, 4.379], [4.363, 8.275, 2.423], [6.467, 4.876, 6.821], [1.921, 6.867, 4.68], [3.22, 4.413, 7.025], [6.609, 7.68, 5.887], [4.533, 5.965, 4.57], [1.867, 5.412, 2.278], [1.887, 6.9, 7.701], [10.208, 3.736, 3.818], [5.114, 3.275, 4.064], [7.311, 10.01, 3.502], [0.594, 1.558, 2.349], [8.815, 6.179, 6.521], [0.645, 7.599, 9.921], [0.756, 4.761, 5.898], [6.267, 2.763, 1.116], [7.828, 7.582, 2.715], [2.313, 1.838, 8.811], [1.778, 8.325, 1.746], [8.9, 9.015, 5.601], [9.551, 2.576, 9.532], [6.438, 0.003, 5.805], [7.539, 0.979, 9.307], [2.35, 9.437, 9.054], [2.64, 6.051, 10.396], [4.949, 10.064, 7.806], [4.994, 5.365, 9.215], [4.902, 0.918, 2.629], [5.533, 2.164, 7.644], [7.616, 5.045, 3.903], [4.237, 9.132, 4.967], [2.707, 1.661, 5.428], [1.917, 10.119, 3.753], [0.015, 0.296, 8.385], [10.013, 6.355, 3.479], [6.92, 5.774, 1.068], [9.799, 5.261, 8.952], [7.289, 9.245, 8.095], [9.772, 8.125, 8.058], [9.793, 6.011, 0.904], [0.649, 2.161, 6.603], [4.553, 5.113, 1.678], [7.714, 6.733, 8.716], [6.446, 9.171, 1.033], [7.979, 2.095, 4.118], [3.143, 2.929, 2.153], [4.34, 7.403, 7.311], [10.024, 0.791, 4.595], [1.349, 9.464, 6.387], [2.644, 0.408, 0.913], [7.282, 3.95, 9.551], [4.933, 0.575, 10.19], [1.225, 3.789, 0.18], [8.704, 8.585, 0.169], [8.953, 3.47, 1.424], [8.302, 0.943, 1.46], [8.382, 1.052, 6.789], [9.845, 9.329, 2.632]], "Ti": [[10.016, 4.145, 10.462], [8.207, 0.27, 4.992], [2.881, 4.231, 0.891], [9.28, 7.122, 9.767], [6.609, 0.711, 7.528], [1.251, 0.411, 5.279], [1.023, 5.395, 4.032], [5.217, 8.852, 6.387], [0.851, 10.215, 2.021], [4.103, 4.596, 3.483], [4.223, 1.582, 0.959], [7.879, 4.994, 7.917], [3.803, 6.731, 8.992], [5.849, 4.457, 0.234], [1.142, 8.556, 7.973], [9.603, 2.303, 2.959], [7.873, 2.192, 0.154], [8.339, 5.918, 2.46], [8.028, 9.531, 1.794], [9.717, 1.975, 7.684], [2.042, 3.414, 6.084], [8.139, 7.899, 6.961], [1.513, 0.486, 9.638], [1.248, 6.787, 0.966]], "Zn": [[3.192, 6.319, 6.085], [6.37, 5.893, 5.142], [2.857, 8.276, 3.732], [5.938, 9.343, 9.61], [8.97, 9.981, 9.298], [3.602, 1.781, 3.8], [6.416, 2.253, 3.057], [4.974, 3.989, 7.666], [8.694, 3.916, 5.147], [9.462, 8.076, 4.064], [4.005, 1.168, 8.432], [5.688, 7.269, 1.454], [0.206, 5.864, 7.316], [5.408, 9.61, 3.375], [3.479, 9.076, 0.842]]}}, "run_times": ["melt and quench on the learned potential PET-MAD-S 1.6 (with VASP's single points, to correct its pressure), 3 runs (99 atoms): 1,811 to 3,778 s each on 16 vCPUs (AMD EPYC, Intel Xeon).", "r²SCAN+rVV10 relaxation in VASP, 6 runs (99 to 102 atoms): 976 to 8,655 s each on 16 vCPUs (AMD EPYC, Intel Xeon).", "r²SCAN response to a field in VASP, 4 runs (99 to 102 atoms): 1,055 to 2,980 s each on 16 vCPUs (AMD EPYC, Intel Xeon).", "r²SCAN+rVV10 force constants in VASP, 4 runs (99 to 102 atoms): 1,540 to 4,517 s each on 16 vCPUs (AMD EPYC).", "r²SCAN+rVV10 elastic constants in VASP, 6 runs (99 to 102 atoms): 2,263 to 6,693 s each on 16 vCPUs (AMD EPYC, Intel Xeon).", "HSE06 levels in VASP, 4 runs (99 to 102 atoms): 394 to 535 s each on 16 vCPUs (AMD EPYC).", "r²SCAN optical spectrum in VASP, 4 runs (99 to 102 atoms): 1,049 to 2,016 s each on 16 vCPUs (AMD EPYC, Intel Xeon).", "melt and quench on the learned potential PET-MAD-S 1.6 (with VASP's single points, to correct its pressure), 3 runs (102 atoms): 6,049 to 7,636 s each on 4 vCPUs (AMD EPYC, Intel Xeon)."]}